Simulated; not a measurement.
{"formula": "CuAu6Sn", "space_group": "P4/mmm", "property": "Mössbauer parameters", "of": {"nucleus": "197Au"}, "method": {"name": "r²SCAN", "program": "dft", "known_error": "Those of linear gold(I) were 11 to 38% too small, and those of square-planar gold(III) up to 1.9 mm/s off, most of all where the measured one is near zero."}, "notes": ["Spin–orbit coupling is left out, which can move the gradients at and beside Au and Sn. In our tests it moved some heavy elements' by next to nothing, and Bi's in Bi₂Se₃ by over half."], "structure": {"cell": {"a": 4.168, "c": 8.084}, "sites": [["Cu", "1a", 0, 0, 0], ["Au", "1c", 0.5, 0.5, 0], ["Au", "1d", 0.5, 0.5, 0.5], ["Au", "4i", 0, 0.5, 0.2333], ["Sn", "1b", 0, 0, 0.5]], "relaxed_in": "r²SCAN", "starting_structure": "a calculated one from the Alexandria database"}, "values": {"sites": {"Au1": {"isomer_shift_mm_per_s": null, "quadrupole_splitting_mm_per_s": -0.21, "Vzz_1e21_V_per_m2": -1.95, "asymmetry": 0, "Vzz_axis": "along c"}, "Au2": {"isomer_shift_mm_per_s": null, "quadrupole_splitting_mm_per_s": -0.84, "Vzz_1e21_V_per_m2": -7.88, "asymmetry": 0, "Vzz_axis": "along c"}, "Au3": {"isomer_shift_mm_per_s": null, "quadrupole_splitting_mm_per_s": -0.82, "Vzz_1e21_V_per_m2": -7.77, "asymmetry": 0.06, "Vzz_axis": "at right angles to c"}}}, "ground_state": {"method": "r²SCAN", "program": "dft", "energy_above_hull_meV_per_atom": 67, "magnetic_order": "none"}, "notes_on_the_results": {"notes": ["The parameters are for atoms at rest. Velocities are for the γ ray of 77.3 keV. The splitting has the sign of eQVzz, for the ground level's tabulated quadrupole moment Q of +547 mb (Stone, IAEA, INDC(NDS)-0833, 2021). A site's number counts its element's sites in the structure's order.", "At Au1 the isomer shift comes out as −0.16 mm/s.", "At Au2 the isomer shift comes out as +0.21 mm/s.", "At Au3 the isomer shift comes out as +0.06 mm/s.", "By Löwdin's projections in the DFT code, Au1's d orbitals hold 9.75 electrons, and dxy + dx²−y² − (dxz + dyz)/2 − dz² is +0.02, with z along the axis of Vzz; Au2's d orbitals hold 9.73 electrons, and dxy + dx²−y² − (dxz + dyz)/2 − dz² is −0.05, with z along the axis of Vzz; Au3's d orbitals hold 9.75 electrons, and dxy + dx²−y² − (dxz + dyz)/2 − dz² is −0.01, with z along the axis of Vzz. These counts move charge from anions to cations, so they compare only between sites with like neighbours, and to about 0.03 electron. A positive imbalance makes Vzz more positive, but uneven p orbitals, which aren't counted, often outweigh it.", "The isomer shift is against a source in Pt, from the density at the nucleus by a straight line that is fitted to the measured shifts of 12 sites. It misses those by nearly a fifth of their range, so the shift isn't given as a value."]}, "run_times": {"this_property": ["r²SCAN single point with electric field gradients (8 atoms, 2,744 k-points): 45 s on 4 vCPUs (Intel Xeon).", "r²SCAN single point with electric field gradients on a coarser k-mesh as a check (8 atoms, 1,280 k-points): 29 s on 4 vCPUs (Intel Xeon).", "r²SCAN single point (8 atoms, 600 k-points): 30 s on 4 vCPUs (Intel Xeon).", "Together these used 6.9 vCPU-minutes."]}}